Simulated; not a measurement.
{"formula": "Ni5Pt", "space_group": "P-62m", "property": "electric field gradients and quadrupole couplings", "method": {"name": "r²SCAN", "program": "our DFT code", "known_error": "These runs use our DFT code's usual PAW data, as the ground state did."}, "notes": ["The gradients are for atoms at rest. Vzz is the tensor's principal value of largest size. A coupling is the size of eQVzz/h, for the isotope's tabulated quadrupole moment Q (Stone, IAEA, INDC(NDS)-0833, 2021). A site's number counts its element's sites in the structure's order.", "Spin–orbit coupling is left out, which can move the gradients at and beside Pt. In our tests it moved some heavy elements' by next to nothing, and Bi's in Bi₂Se₃ by over half.", "We haven't compared a gradient at Pt with measurement, so the known error doesn't cover it.", "The gradients are those of the magnetic state, whose order, uneven filling of the orbitals or slight distortion can give a site a gradient or an asymmetry that the structure's symmetry forbids. Where it makes a site's atoms differ, the largest is given. An NQR line leaves out the hyperfine field of that order, which would split it.", "The remaining notes are on the crystal's structure and ground state.", "r²SCAN can give a metal moments that are too large, or that the real one lacks, and can choose the wrong order."], "caution": "Some of these results are doubtful; see the notes after them.", "values": {"sites": {"Ni1": {"Vzz_1e21_V_per_m2": -0.94, "asymmetry": 0.0, "isotope": "61Ni", "quadrupole_coupling_size_MHz": 3.69, "highest_NQR_line_MHz": 1.84}, "Ni2": {"Vzz_1e21_V_per_m2": 1.75, "asymmetry": 0.67, "isotope": "61Ni", "quadrupole_coupling_size_MHz": 6.87, "highest_NQR_line_MHz": 3.68}, "Pt": {"Vzz_1e21_V_per_m2": 0.79, "asymmetry": 0.0, "Vzz_axis": "along c"}}}, "structure": {"cell": {"a": 4.369, "c": 4.164}, "sites": [["Ni", "2c", "1/3", "2/3", 0], ["Ni", "3g", 0.3444, 0, 0.5], ["Pt", "1a", 0, 0, 0]], "relaxed_in": "r²SCAN", "starting_structure": "a calculated one from the Alexandria database"}, "ground_state": {"method": "r²SCAN", "program": "our DFT code", "energy_above_hull_meV_per_atom": 57, "magnetic_order": "ferromagnetic"}, "notes_on_the_results": {"notes": ["By Löwdin's projections in our DFT code, Pt's d orbitals hold 9.03 electrons, and dxy + dx²−y² − (dxz + dyz)/2 − dz² is −0.05, with z along the axis of Vzz. These counts move charge from anions to cations, so they compare only between sites with like neighbours, and to about 0.03 electron. A positive imbalance makes Vzz more positive, but uneven p orbitals, which aren't counted, often outweigh it.", "The gradient at Pt is what is left of large parts that cancel.", "The gradient at Ni1 and Ni2 is less sure than the known error says. In our repeats of gradients over 0.3 × 10²¹ V/m² that passed our other checks, our DFT code's and VASP's sizes differed by over a quarter at 17 of 48 sites of Ni, against 4% of the sites of most other elements.", "At Ni1 and Ni2, a coarser mesh of k-points may change the gradient by up to a quarter, or by 0.04 × 10²¹ V/m² where it is small.", "The remaining notes are on the crystal's structure and ground state.", "Another structure of this formula, one from Alexandria in space group Cmmm, lies 49 meV per atom below the crystal."]}, "run_times": {"this_property": ["Our DFT code, r²SCAN single point with electric field gradients (6 atoms, 7,220 k-points, spin-polarised): 6.2 min on 4 vCPUs (Intel Xeon).", "Our DFT code, r²SCAN single point with electric field gradients on a coarser k-mesh as a check (6 atoms, 15×15×15 k-mesh, spin-polarised): 3.5 min on 4 vCPUs (Intel Xeon).", "Our DFT code, r²SCAN single point (6 atoms, 12×12×12 k-mesh, spin-polarised): 4.4 min on 4 vCPUs (Intel Xeon).", "Together these used 57 vCPU-minutes."]}}